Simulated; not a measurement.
{"film": "Rh", "face": "Rh(111)", "precursor": "Rh(acac)(CO)2", "co_reactants": ["O3", "H2"], "abbreviations": {"Hacac": "acetylacetone (enol), C5H8O2", "acac": "acetylacetonate, C5H7O2"}, "about": "A calculated cycle of thermal atomic layer deposition (ALD), in growth on one face of the film itself, so it says nothing of nucleation on another material. Its values are calculated, and use a measurement only where they say so. The precursor and the process may never have been tried, and volatility wasn't calculated. * marks an adsorbed species, (g) a gas and (s) a solid. Formulas show which atoms are joined, and no multiple bonds.", "caveat": "In rev-vdW-DF2's tests of this slab with Cl, CO and an adatom, a finer k-mesh than the energies' moved an energy of adsorption by up to 0.01 eV (0.6%), a wider cell (where the site was the same) by 0.04 eV (2.1%), and more held layers by 0.06 eV (3.0%), where the percentages are of those energies' mean size. The clean slab has no moment in rev-vdW-DF2, but r²SCAN+rVV10 has a magnetic state that is 3 meV an atom lower, which isn't used.", "series": ["Thermal ALD on Rh(111) with O3 and then H2, in which the metal's precursor changes", "Thermal ALD on Rh(111) from Rh(acac)(CO)2, in which the co-reactant changes", "Thermal ALD from Rh(acac)(CO)2 and O3 and then H2, in which the film or its face changes"], "conditions": "Rh(acac)(CO)2 at 10 Pa for 2 s, then O3 at 100 Pa for 10 s, then H2 at 100 Pa for 10 s, each followed by 5 s in vacuum.", "method": {"slab": "The slab was cut from the crystal at rev-vdW-DF2's lattice (a = 3.811 Å), and is 6.6 Å thick, with its lowest 50% of atoms held.", "dft": "Plane-wave PAW DFT in our DFT code. Each adsorbed fragment and each step was calculated alone on a slab about 11 to 14 Å wide. Learned potentials proposed poses and paths, and rev-vdW-DF2 gave the structures and the adsorbates' harmonic vibrations. r²SCAN+rVV10, optB88-vdW and RPBE are single points on those. optB88-vdW is close kin to rev-vdW-DF2, so their agreement shows little. RPBE has no dispersion, and can leave a molecule unbound on those structures, which acts as a false barrier to its landing, so its kinetics means little for bulky precursors.", "network": "The steps were listed by rule: the loss of each ligand, the scissions of small fragments, chosen transfers of H and of ligands, and the ways to volatile products. A step outside that list may be faster. A metal complex or silane that any of our cycles doses is taken only in the pose in which it lands, even where a step makes it on the face. Some have a form that is lower by 0.2 to about 2 eV, so such a step can be far too slow. A larger ligand breaks down only by the one or two routes that a rough search with the learned potential PET-MAD found easiest, and takes H in one order. That choice matters: for one Ru precursor, adding other cycles' carbon fragments cut the growth 7 to 600 times, and the precursor's own deposition thousands of times.", "rates": "Harmonic transition-state theory, on the adsorbates' own modes less a saddle's lowest, with those under 50 cm⁻¹ raised to that, and ideal gases with their full entropy. There's no tunnelling, and equivalent paths count once. Diffusion and a molecule's landing in its adsorbed state are assumed to have no barrier. An atom joins or leaves a solid, with no barrier, as a bare adatom. On a flat face a lone one usually lies well above the solid, so the last ligand may leave more easily at a real step or island. A metal atom can also do so with one of the face's O, as at a kink, and in a further run with one halogen. Either can give etching, which may or may not be real. Where DFT's layers of a compound film's own elements, or of Al or Zn, gather into islands, atoms also pass straight between those and the solids, which can speed etching as well as growth, though a step's values are a lone adatom's. Other atoms first have to leave theirs.", "simulation": "Our own mean-field rate equations, with 15 sites a nm² and nothing fitted to measurements, ran from the clean face for up to 100 cycles. Residues can go on building up for thousands, so even a growth that isn't marked as still changing may later fall, or stop. By-products never return, one with a metal, Si or B but no C or H leaves no faster than its vapour pressure in that functional allows (where it isn't also a reactant, and the calculated solids and 100 Pa of O2 can make it up; RPBE's is often many powers of ten above the others', and can give false etching), and the face keeps its structure. In a cycle, residues stay on top and block the face, and a solid that their chemical potentials favour is only noted. The precursor was also run by itself, on the steps that all its cycles on this face share, and once more with its metal's carbides, nitrides, oxides and phosphides free to grow and one atomic layer of the film within reach. Any carbon of its own can also become graphite, with no barrier, in a third such run, and in no other. In those three its own O, and its N except on a nitride, are crowded as its other fragments are. No other solid has a surface of its own, so the model can miss the growth of an oxide that ends a real window. The cycles ended sooner only where they repeated exactly, or were very slow to integrate. Any others are marked as still changing if their deposit varied by over 5% plus 0.005 atoms a nm² in the last 30, unless they swing. A swing's mean can depend on the time steps. Bare foreign adatoms that are under 1e-20 a site name no solid, unless the face also holds islands of them, or bare carbon chains.", "crowding": "A fragment's binding weakens as in DFT's layers of it, or of one with the same two or more atoms other than H, and steeply beyond the densest, which a small cell can make too sharp for a large ligand. Any other, and NH3, is raised by the layer's spreading pressure times its van der Waals footprint, and if it's volatile by at most its binding. Any attraction in DFT's layers is left out, unless single atoms gather into islands. A gas with a calculated vapour pressure counts as volatile above 1e-4 Pa, a sharp switch that can itself start or stop the growth. Only this cycle's own layers lend their curves, so another cycle on this face may crowd the same fragment differently. A molecule that may lie on top of the layer takes almost no room, so one that evaporates slowly can pile up past a layer. A metal complex's saddle is raised as its reactants are, and any other by the mean of its two sides. There are no hydrogen bonds between unlike species, so NH3 and H2O are hindered too much. In 5678 of our rev-vdW-DF2 calculations of a fragment or a saddle in a layer of another, made after this rule was chosen, the mean rise was 0.52 eV, and 0.80 eV by this rule, whose mean error was 0.50 eV (77% of the rises' mean size). 40% of those layers were of O, CO, Cl or F, and 75% on pure metals. A full layer can jam, since a step's products need their whole size in it, which can give a false lack of growth. Growth can be very sensitive to those sizes: making one residue 7% smaller cut one cycle's a hundredfold, and giving fragments that differ only in H their own sizes, in place of one, moved some onsets by over 200 K, in several functionals alike. The model also assumes that H crowds only H, that bare metal atoms crowd only each other, that a co-reactant's own O, N, halogen, Si, B, Al or Zn species crowd only each other (but for O beside a halide or oxide precursor), and that all the rest crowd each other. In DFT's layers those groups do crowd each other. The assumption stands in for a real layer's defects and for reactions on top of it, so the groups' amounts can add up to more than a real face holds. One further run has a single group. Where a layer was calculated in two cells, and its lone fragment binds more strongly in the wider one than in the narrower, that gain is left out, as is any smaller repulsion."}, "checks_against_measurements": ["This model missed our pass mark against published processes (70% of each outcome right, and temperatures within 50 K, better than guessing their median and 75% in order). So did an earlier version, whose cases guided its changes. It ran at its own doses, on flat faces, and is fitted to no case, but wasn't built blind to any. Growth counted, self-limited or not, at any temperature that the paper tried, unless one foreign solid stayed favoured. The figures are rev-vdW-DF2's. Its new cases are too few for a pass. Of 6 processes that grew the metal, it grew it in 3, but all of those are just old cases with one more dose. In 6 that grew an oxide or a nitride, it grew no metal, but nothing else either. For 7 precursors, its temperatures of decomposition were a mean 219 K from the published ones (42% of the absolute temperature; +162 K with its sign), or 120 K (23%; +40 K) if their carbon can become graphite, against 85 K for guessing their median. Many of the published ones are only upper bounds, and one is disputed. On the old cases, which are no test of the changes, it grew the metal in 19 of the 24 that did (RPBE in 4, and rev-vdW-DF2 in 2 if every adsorbate crowds every other), and wrongly in 3 of the 11 that didn't. It was off by 78 K (16%; +58 K) in 18 lowest reported temperatures of growth, against 47 K for guessing, and by 267 K (50%; +255 K) in 8 of decomposition, or 126 K (24%; +37 K) with graphite, against 86 K. Temperatures outside 50 to 650 °C count as those ends, and without graphite 9 of the 15 precursors didn't decompose below 650 °C. Most of the processes that grew the metal burn the ligands of Ru, Rh or Ir, and none confirms the model's growth from a chloride, or of a silicide or an aluminide.", "Against the tabulated enthalpies of 26 whole reactions of 12 precursors (halides, carbonyls and RuO₄), for each molecule of precursor, the mean absolute error was 1.57 eV (47% of the mean size) in rev-vdW-DF2, 1.59 (47%) in r²SCAN+rVV10, 1.94 (57%) in optB88-vdW and 1.76 (52%) in RPBE. Every one was too far uphill in every method, so the methods' spread doesn't show this error. VASP repeated three of them in all but RPBE, and was a further 0.05 to 0.36 eV uphill (2% to 13% of the error). In rev-vdW-DF2, 93 differences between them of over 0.3 eV (5.1 on average) were 15% off, and 95% had the right sign. So rev-vdW-DF2 missed our pass mark (0.5 eV and 15%). For 3 that burn two precursors' ligands, the mean absolute error was 5.53 eV (8.9% of the mean size) in rev-vdW-DF2, 4.46 (7.1%) in r²SCAN+rVV10, 5.67 (9.1%) in optB88-vdW and 4.88 (7.8%) in RPBE. So rev-vdW-DF2 missed our pass mark (the same).", "Against 15 barriers of small molecules on Ru, Rh, Ir and NiAl, derived from measurements (three are those of functionals that match molecular beams, one of them RPBE), the mean absolute error was 0.41 eV (46% of the mean size) in rev-vdW-DF2, 0.50 (55%) in r²SCAN+rVV10, 0.35 (39%) in optB88-vdW and 0.16 (18%) in RPBE. On average rev-vdW-DF2 put the 7 from the gas 0.56 eV (77%) too low, the 5 splittings on the surface 0.29 eV (31%) too low and the 3 recombinations 0.28 eV (22%) too high. In rev-vdW-DF2, 29 differences between them of over 0.2 eV (0.87 on average) were 58% off, and 86% had the right sign. So rev-vdW-DF2 missed our pass mark (0.2 eV and 25%, with differences under 50% off and 85% right in sign). RPBE met it. Trends between faces are barely tested. No measured case had a halogen, a precursor or a large ligand, or was on Mo or a silicide.", "Against 9 binding energies of H, O and small molecules on Ru, Rh and Ir, derived from measurements, the mean absolute error was 0.33 eV (29% of the mean size) in rev-vdW-DF2, 0.49 (43%) in r²SCAN+rVV10, 0.33 (29%) in optB88-vdW and 0.29 (25%) in RPBE. In rev-vdW-DF2, all of them were too strong. RPBE's error is mostly that of NH₃ and two alkanes, which it binds too weakly or not at all. In rev-vdW-DF2, 7 differences between them of over 0.2 eV (0.61 on average) were 25% off, and 100% had the right sign. So rev-vdW-DF2 missed our pass mark (0.2 eV and 25%, with differences under 50% off and 85% right in sign). Trends between faces are barely tested. No measured case had a halogen, a precursor or a large ligand, or was on Mo or a compound."], "this_network": {"fragments": 66, "steps": {"with a saddle": 125, "with an estimated top": 1, "dropped, since a fragment of theirs falls apart by itself": 1, "left out for want of a value": 1}, "layers": 11, "left_out": ["CH2* + O* → CH* + OH*"]}, "how_steps_are_given": "Each functional's list is the reaction energy and the barrier (electronic, in eV), and log10 of the rate constant per second at 200, 300 and 400 °C. All are for the bare face, and count from reactants that lie apart, so crowding changes them. A rate is the constant times each reactant's coverage, and a landing's is for one site at its dose's pressure. The bonds and the prefactor are rev-vdW-DF2's, and the prefactor goes with the electronic barrier at 300 °C. The lists of fastest steps rank only scissions, chosen transfers and desorption, and not additions or most other reverse steps, which may be faster.", "cycle": {"simulation": "rev-vdW-DF2's at 175 °C", "outcome": "self-limited growth", "its last cycle's balance for each Rh atom, to two figures, without traces but with side reactions, which an endless supply of gas can make huge": "Rh(acac)(CO)2(g) + 4.8e+06 O3(g) + 2 H2(g) → Rh(s) + 3.8 CO2(g) + 3.1 CO(g) + 7.2e+06 O2(g) + 5.5 H2O(g)", "route": "One closed route along that cycle's net flows, for one unit of Rh. Others run beside it, so its net reaction needn't be the balance. On balance this route takes up no H2.", "net": {"reaction": "Rh(acac)(CO)2(g) + 21/2 O3(g) → Rh(s) + 4 CO2(g) + 3 CO(g) + 21/2 O2(g) + 7/2 H2O(g)", "electronic energy, and free energy at 200, 300 and 400 °C with each gas at 1 bar, in eV": {"rev-vdW-DF2": [-32.79, -39.39, -40.75, -42.08], "r²SCAN+rVV10": [-37.5, -44.1, -45.46, -46.79], "optB88-vdW": [-33.33, -39.93, -41.29, -42.63], "RPBE": [-34.5, -41.1, -42.46, -43.79]}, "agreement": "The functionals agree on the sign at 300 °C, where they differ by up to 4.71 eV, or 11% of its mean size.", "by_other_methods": {"about": "Enthalpy at 298 K, partly from measurement. The gases and the solid's free atoms are in each method, in Gaussians, with rev-vdW-DF2's vibrations. The atoms condense by their elements' measured enthalpies of sublimation (CRC Handbook, 2000), and a compound forms from its elements in rev-vdW-DF2. It has no spin–orbit coupling, whose lowering of a heavy atom would put deposition further downhill. No rate or simulation uses it. Against the tabulated enthalpies of 12 reductions of gaseous halides and oxides by H₂, the mean absolute error was 0.46 eV (20% of the mean size) in ωB97M-V, 0.55 (23%) in ωB97M(2) and 0.35 (15%) in CCSD(T). So ωB97M-V missed our pass mark (0.5 eV and 15%). On the 26 reactions by which the slabs' methods were checked, the mean absolute error was 0.72 eV (21% of the mean size) in ωB97M-V, 0.85 (25%) in ωB97M(2) and 0.32 (9.4%) in CCSD(T). On the 3 that burn ligands, the mean absolute error was 1.68 eV (2.7% of the mean size) in ωB97M-V, 1.68 (2.7%) in ωB97M(2) and 0.32 (2.1%) in CCSD(T) (on the 1 that gave a value). No scored case had Rh or Ir.", "enthalpy_at_25_°C_eV": {"CCSD(T)": -38.2, "ωB97M-V": -41.51, "ωB97M(2)": -40.64}}}, "doses": [{"dose": "Rh(acac)(CO)2", "sum": "Rh(acac)(CO)2(g) → Rh(s) + CCO* + 3 CO(g) + 5/2 H2(g) + 2 CH*", "steps": [{"step": "Rh(acac)(CO)2(g) → Rh(acac)(CO)2*", "rev-vdW-DF2": [-3.27, 0.0, 3.7, 3.7, 3.6], "r²SCAN+rVV10": [-3.95, 0.0, 3.7, 3.7, 3.6], "optB88-vdW": [-3.27, 0.0, 3.7, 3.7, 3.6], "RPBE": [-0.67, 0.0, 3.7, 3.1, 2.4]}, {"step": "Rh(acac)(CO)2* → Rh(CH3C(O)CHC(CH2)O)(CO)2* + H*", "rev-vdW-DF2": [-0.44, 0.35, 10.5, 10.9, 11.2], "r²SCAN+rVV10": [-0.55, 0.33, 10.7, 11.1, 11.4], "optB88-vdW": [-0.37, 0.43, 9.6, 10.2, 10.6], "RPBE": [-0.31, 0.42, 9.7, 10.3, 10.7], "bonds_at_the_saddle": "C–H 1.41 Å", "log10_prefactor": 14.0}, {"step": "Rh(CH3C(O)CHC(CH2)O)(CO)2* → Rh(CO)2* + CH3C(O)CHC(CH2)O*", "note": "Its top is the highest of several saddles.", "rev-vdW-DF2": [0.36, 1.0, 3.4, 5.2, 6.5], "r²SCAN+rVV10": [0.27, 1.09, 2.4, 4.4, 5.8], "optB88-vdW": [0.47, 1.01, 3.3, 5.2, 6.5], "RPBE": [0.46, 0.9, 4.5, 6.1, 7.3], "bonds_at_the_saddle": "Rh–O 2.11 Å", "log10_prefactor": 14.0}, {"step": "CH3C(O)CHC(CH2)O* → CH2C(O)CHC(CH2)O* + H*", "rev-vdW-DF2": [-0.4, 0.26, 10.7, 10.9, 11.1], "r²SCAN+rVV10": [-0.52, 0.2, 11.3, 11.4, 11.6], "optB88-vdW": [-0.29, 0.39, 9.3, 9.8, 10.2], "RPBE": [-0.12, 0.52, 7.9, 8.7, 9.2], "bonds_at_the_saddle": "C–H 1.44 Å", "log10_prefactor": 13.2}, {"step": "CH2C(O)CHC(CH2)O* → CH2C(O)CHC(CH)O* + H*", "rev-vdW-DF2": [0.54, 1.13, 3.2, 5.1, 6.4], "r²SCAN+rVV10": [0.63, 1.24, 2.0, 4.1, 5.5], "optB88-vdW": [0.62, 1.2, 2.4, 4.4, 5.8], "RPBE": [0.38, 0.99, 4.7, 6.3, 7.4], "bonds_at_the_saddle": "C–H 1.58 Å", "log10_prefactor": 15.0}, {"step": "CH2C(O)CHC(CH)O* → CH2C(O)CHCO* + CH*", "rev-vdW-DF2": [-0.68, 0.52, 7.8, 8.7, 9.4], "r²SCAN+rVV10": [-0.86, 0.52, 7.8, 8.7, 9.4], "optB88-vdW": [-0.59, 0.6, 7.0, 8.1, 8.8], "RPBE": [-0.45, 0.65, 6.4, 7.6, 8.4], "bonds_at_the_saddle": "C–C 1.82 Å", "log10_prefactor": 13.3}, {"step": "CH2C(O)CHCO* → CH2C(CH)O* + CO*", "rev-vdW-DF2": [-0.26, 0.82, 5.4, 6.9, 7.9], "r²SCAN+rVV10": [-0.28, 0.91, 4.4, 6.1, 7.3], "optB88-vdW": [-0.23, 0.81, 5.5, 7.0, 8.0], "RPBE": [-0.44, 0.6, 7.7, 8.8, 9.6], "bonds_at_the_saddle": "C–C 1.83 Å", "log10_prefactor": 14.1}, {"step": "CH2C(CH)O* → CH2C(C)O* + H*", "rev-vdW-DF2": [-0.1, 0.45, 10.3, 10.9, 11.4], "r²SCAN+rVV10": [-0.17, 0.56, 9.1, 10.0, 10.6], "optB88-vdW": [-0.02, 0.47, 10.1, 10.8, 11.3], "RPBE": [-0.04, 0.23, 12.6, 12.9, 13.1], "bonds_at_the_saddle": "C–H 1.55 Å", "log10_prefactor": 14.9}, {"step": "Rh(CO)2* → Rh(CO)* + CO*", "rev-vdW-DF2": [0.16, 0.29, 10.0, 10.6, 11.0], "r²SCAN+rVV10": [0.25, 0.35, 9.4, 10.1, 10.5], "optB88-vdW": [0.13, 0.24, 10.6, 11.0, 11.4], "RPBE": [0.0, 0.12, 11.8, 12.0, 12.2], "bonds_at_the_saddle": "Rh–O 3.14 Å", "log10_prefactor": 13.1}, {"step": "CH2C(C)O* → CH2CO* + C*", "rev-vdW-DF2": [-0.29, 0.55, 8.4, 9.3, 10.0], "r²SCAN+rVV10": [-0.39, 0.65, 7.3, 8.5, 9.3], "optB88-vdW": [-0.27, 0.54, 8.5, 9.4, 10.1], "RPBE": [-0.27, 0.39, 10.1, 10.8, 11.2], "bonds_at_the_saddle": "C–C 1.99 Å", "log10_prefactor": 14.2}, {"step": "CH2CO* → CHCO* + H*", "rev-vdW-DF2": [-0.17, 0.5, 9.6, 10.3, 10.8], "r²SCAN+rVV10": [-0.14, 0.56, 8.9, 9.7, 10.3], "optB88-vdW": [-0.12, 0.55, 9.0, 9.8, 10.4], "RPBE": [-0.26, 0.4, 10.6, 11.2, 11.6], "bonds_at_the_saddle": "C–H 1.54 Å", "log10_prefactor": 14.7}, {"step": "CHCO* → CO* + CH*", "rev-vdW-DF2": [-1.19, 0.24, 11.0, 11.4, 11.7], "r²SCAN+rVV10": [-1.33, 0.2, 11.4, 11.8, 12.0], "optB88-vdW": [-1.13, 0.32, 10.1, 10.7, 11.0], "RPBE": [-1.11, 0.31, 10.2, 10.8, 11.1], "bonds_at_the_saddle": "C–C 1.59 Å", "log10_prefactor": 13.5}, {"step": "Rh(CO)* → Rh* + CO*", "rev-vdW-DF2": [0.14, 0.35, 9.2, 9.9, 10.3], "r²SCAN+rVV10": [0.17, 0.31, 9.6, 10.2, 10.6], "optB88-vdW": [0.18, 0.34, 9.3, 9.9, 10.4], "RPBE": [0.25, 0.42, 8.5, 9.3, 9.8], "bonds_at_the_saddle": "Rh–C 2.54 Å", "log10_prefactor": 12.9}, {"step": "CO* + C* → CCO*", "rev-vdW-DF2": [0.75, 1.27, -0.4, 2.0, 3.6], "r²SCAN+rVV10": [0.97, 1.38, -1.5, 1.0, 2.9], "optB88-vdW": [0.66, 1.25, -0.1, 2.2, 3.8], "RPBE": [0.54, 1.15, 0.9, 3.1, 4.6], "bonds_at_the_saddle": "C–C 1.84 Å", "log10_prefactor": 13.2}, {"step": "CO* → CO(g)", "times": "3", "rev-vdW-DF2": [2.1, 2.1, -5.7, -1.9, 0.7], "r²SCAN+rVV10": [2.3, 2.3, -7.8, -3.7, -0.8], "optB88-vdW": [2.0, 2.0, -4.6, -1.0, 1.5], "RPBE": [1.58, 1.58, -0.2, 2.7, 4.6], "log10_prefactor": 16.6}, {"step": "2 H* → H2*", "times": "5/2", "rev-vdW-DF2": [0.57, 0.59, 7.6, 8.9, 9.8], "r²SCAN+rVV10": [0.62, 0.63, 7.1, 8.5, 9.4], "optB88-vdW": [0.53, 0.57, 8.1, 9.3, 10.1], "RPBE": [0.53, 0.55, 8.1, 9.3, 10.1], "bonds_at_the_saddle": "H–H 1.17 Å", "log10_prefactor": 14.1}, {"step": "H2* → H2(g)", "times": "5/2", "rev-vdW-DF2": [0.47, 0.47, 9.4, 10.2, 10.7], "r²SCAN+rVV10": [0.65, 0.65, 7.4, 8.6, 9.3], "optB88-vdW": [0.39, 0.39, 10.3, 10.9, 11.3], "RPBE": [0.22, 0.22, 12.0, 12.3, 12.6], "log10_prefactor": 14.3}, {"step": "Rh* → Rh(s)", "reaction_energy_eV": {"rev-vdW-DF2": -1.55, "r²SCAN+rVV10": -1.62, "optB88-vdW": -1.47, "RPBE": -1.36}}]}, {"dose": "O3", "sum": "21/2 O3(g) + CCO* + 2 CH* → 4 CO2(g) + 21/2 O2(g) + H2O(g) + 5/2 O*", "steps": [{"step": "O3(g) → O2* + O*", "times": "21/2", "note": "No minimum was found for O3*, whose pieces stand for it.", "rev-vdW-DF2": [-5.22, 0.0, 5.1, 5.0, 5.0], "r²SCAN+rVV10": [-5.83, 0.0, 5.1, 5.0, 5.0], "optB88-vdW": [-5.32, 0.0, 5.1, 5.0, 5.0], "RPBE": [-4.15, 0.0, 5.1, 5.0, 5.0]}, {"step": "CCO* → CO* + C*", "rev-vdW-DF2": [-0.75, 0.52, 7.6, 8.5, 9.1], "r²SCAN+rVV10": [-0.97, 0.41, 8.7, 9.4, 9.9], "optB88-vdW": [-0.66, 0.58, 6.9, 7.9, 8.6], "RPBE": [-0.54, 0.6, 6.7, 7.7, 8.5], "bonds_at_the_saddle": "C–C 1.84 Å", "log10_prefactor": 13.0}, {"step": "O2* → O2(g)", "times": "21/2", "rev-vdW-DF2": [1.7, 1.7, -1.0, 2.1, 4.2], "r²SCAN+rVV10": [1.71, 1.71, -1.1, 2.0, 4.1], "optB88-vdW": [1.73, 1.73, -1.3, 1.8, 3.9], "RPBE": [0.92, 0.92, 7.3, 8.9, 10.0], "log10_prefactor": 17.0}, {"step": "CH* + O* → HCO*", "times": "2", "rev-vdW-DF2": [0.4, 1.68, -4.6, -1.5, 0.7], "r²SCAN+rVV10": [0.52, 1.84, -6.3, -2.9, -0.4], "optB88-vdW": [0.36, 1.69, -4.6, -1.5, 0.7], "RPBE": [0.28, 1.66, -4.4, -1.3, 0.9], "bonds_at_the_saddle": "C–O 1.81 Å", "log10_prefactor": 13.3}, {"step": "HCO* → CO* + H*", "times": "2", "rev-vdW-DF2": [-1.08, 0.34, 10.3, 10.8, 11.2], "r²SCAN+rVV10": [-1.15, 0.31, 10.7, 11.2, 11.5], "optB88-vdW": [-1.01, 0.39, 9.8, 10.4, 10.9], "RPBE": [-1.15, 0.35, 10.2, 10.8, 11.2], "bonds_at_the_saddle": "C–H 1.19 Å", "log10_prefactor": 13.9}, {"step": "C* + O* → CO*", "rev-vdW-DF2": [-0.96, 1.84, -6.1, -2.7, -0.3], "r²SCAN+rVV10": [-0.79, 2.03, -8.2, -4.4, -1.8], "optB88-vdW": [-1.0, 1.84, -6.1, -2.7, -0.3], "RPBE": [-1.24, 1.8, -5.7, -2.4, 0.0], "bonds_at_the_saddle": "C–O 1.86 Å", "log10_prefactor": 13.5}, {"step": "CO* + O* → CO2*", "times": "4", "rev-vdW-DF2": [0.95, 1.43, -2.1, 0.6, 2.5], "r²SCAN+rVV10": [1.12, 1.54, -3.2, -0.3, 1.7], "optB88-vdW": [0.86, 1.39, -1.6, 1.0, 2.9], "RPBE": [0.38, 1.36, -1.2, 1.3, 3.1], "bonds_at_the_saddle": "O–C 1.78 Å", "log10_prefactor": 13.2}, {"step": "CO2* → CO2(g)", "times": "4", "rev-vdW-DF2": [0.17, 0.17, 12.3, 12.4, 12.5], "r²SCAN+rVV10": [0.27, 0.27, 11.3, 11.6, 11.8], "optB88-vdW": [0.23, 0.23, 11.7, 11.9, 12.1], "RPBE": [-0.11, 0.0, 13.0, 13.1, 13.1], "log10_prefactor": 14.0}, {"step": "H* + O* → OH*", "rev-vdW-DF2": [0.29, 1.29, 0.6, 2.9, 4.5], "r²SCAN+rVV10": [0.29, 1.4, -0.6, 1.9, 3.7], "optB88-vdW": [0.25, 1.3, 0.4, 2.8, 4.4], "RPBE": [0.3, 1.27, 0.8, 3.1, 4.7], "bonds_at_the_saddle": "O–H 1.36 Å", "log10_prefactor": 14.2}, {"step": "OH* + H* → H2O*", "rev-vdW-DF2": [0.03, 0.95, 4.0, 5.8, 7.0], "r²SCAN+rVV10": [0.17, 1.14, 2.0, 4.1, 5.5], "optB88-vdW": [-0.01, 0.94, 4.1, 5.8, 7.0], "RPBE": [-0.24, 0.77, 5.9, 7.3, 8.3], "bonds_at_the_saddle": "O–H 1.53 Å", "log10_prefactor": 14.1}, {"step": "H2O* → H2O(g)", "rev-vdW-DF2": [0.5, 0.5, 10.1, 10.8, 11.3], "r²SCAN+rVV10": [0.64, 0.64, 8.6, 9.6, 10.2], "optB88-vdW": [0.51, 0.51, 10.0, 10.7, 11.2], "RPBE": [0.08, 0.08, 13.0, 13.1, 13.1], "log10_prefactor": 15.2}]}, {"dose": "H2", "sum": "5/2 H2(g) + 5/2 O* → 5/2 H2O(g)", "steps": [{"step": "H2(g) → H2*", "times": "5/2", "rev-vdW-DF2": [-0.47, 0.0, 5.8, 5.7, 5.7], "r²SCAN+rVV10": [-0.65, 0.0, 5.8, 5.7, 5.7], "optB88-vdW": [-0.39, 0.0, 5.8, 5.7, 5.7], "RPBE": [-0.22, 0.0, 5.8, 5.7, 5.7]}, {"step": "H2* → 2 H*, with no saddle by assumption", "times": "5/2", "note": "Many starts of H2* fell apart as they relaxed on the learned potential PET-MAD, so the simulation lets it split and rejoin with no saddle, beside any path that has one. DFT didn't test that.", "reaction_energy_eV": {"rev-vdW-DF2": -0.57, "r²SCAN+rVV10": -0.62, "optB88-vdW": -0.53, "RPBE": -0.53}}, {"step": "H* + O* → OH*", "times": "5", "values": "as above"}, {"step": "2 OH* → H2O* + O*", "times": "5/2", "rev-vdW-DF2": [-0.26, 0.11, 12.1, 12.2, 12.2], "r²SCAN+rVV10": [-0.11, 0.26, 10.5, 10.9, 11.1], "optB88-vdW": [-0.26, 0.11, 12.1, 12.2, 12.2], "RPBE": [-0.53, 0.0, 13.0, 13.1, 13.1], "bonds_at_the_saddle": "O–H 1.32 Å, H–O 1.14 Å", "log10_prefactor": 13.2}, {"step": "H2O* → H2O(g)", "times": "5/2", "values": "as above"}]}]}, "competing_reactions": {"fastest_steps_of_each_reactant_and_ligand": {"Rh(acac)(CO)2*": [{"step": "Rh(acac)(CO)2* → Rh(acac)(CO)* + CO*", "rev-vdW-DF2": [-0.12, 0.24, 10.6, 11.0, 11.3], "r²SCAN+rVV10": [-0.1, 0.23, 10.6, 11.1, 11.4], "optB88-vdW": [-0.08, 0.25, 10.5, 10.9, 11.3], "RPBE": [-0.17, 0.24, 10.6, 11.0, 11.3], "bonds_at_the_saddle": "Rh–C 2.66 Å", "log10_prefactor": 13.1}, {"step": "Rh(acac)(CO)2* → Rh(CH3C(O)CHC(CH2)O)(CO)2* + H*", "values": "as above"}, {"step": "Rh(acac)(CO)2* + O* → Rh(CH3C(O)CHC(CH2)O)(CO)2* + OH*", "rev-vdW-DF2": [-0.15, 0.93, 4.0, 5.5, 6.6], "r²SCAN+rVV10": [-0.26, 0.97, 3.5, 5.1, 6.2], "optB88-vdW": [-0.11, 0.93, 3.9, 5.4, 6.5], "RPBE": [-0.01, 0.96, 3.6, 5.2, 6.3], "bonds_at_the_saddle": "C–H 1.48 Å, H–O 1.14 Å", "log10_prefactor": 13.6}, {"step": "Rh(acac)(CO)2* → Rh(acac)(CO)2(g)", "rev-vdW-DF2": [3.27, 3.27, -15.3, -9.2, -5.0], "r²SCAN+rVV10": [3.95, 3.95, -22.5, -15.2, -10.1], "optB88-vdW": [3.27, 3.27, -15.3, -9.3, -5.0], "RPBE": [0.67, 0.67, 12.4, 13.1, 13.1], "log10_prefactor": 19.5}], "H2*": [{"step": "H2* → 2 H*", "rev-vdW-DF2": [-0.57, 0.02, 13.0, 13.1, 13.1], "r²SCAN+rVV10": [-0.62, 0.01, 13.0, 13.1, 13.1], "optB88-vdW": [-0.53, 0.04, 13.0, 13.1, 13.1], "RPBE": [-0.53, 0.03, 13.0, 13.1, 13.1], "bonds_at_the_saddle": "H–H 1.17 Å", "log10_prefactor": 13.3}, {"step": "H2* → H2(g)", "values": "as above"}], "acac*": [{"step": "acac* → CH3C(O)CHC(CH2)O* + H*", "rev-vdW-DF2": [-0.29, 0.39, 10.5, 11.1, 11.4], "r²SCAN+rVV10": [-0.41, 0.32, 11.2, 11.6, 11.9], "optB88-vdW": [-0.25, 0.46, 9.8, 10.4, 10.9], "RPBE": [-0.26, 0.43, 10.1, 10.7, 11.2], "bonds_at_the_saddle": "C–H 1.42 Å", "log10_prefactor": 14.5}, {"step": "acac* + O* → CH3C(O)CHC(CH2)O* + OH*", "rev-vdW-DF2": [0.0, 1.11, 3.2, 5.0, 6.3], "r²SCAN+rVV10": [-0.12, 1.1, 3.3, 5.1, 6.4], "optB88-vdW": [0.01, 1.17, 2.5, 4.4, 5.8], "RPBE": [0.04, 1.17, 2.6, 4.5, 5.9], "bonds_at_the_saddle": "C–H 1.43 Å, H–O 1.35 Å", "log10_prefactor": 14.8}], "CO*": [{"step": "CO* → CO(g)", "values": "as above"}, {"step": "CO* → C* + O*", "rev-vdW-DF2": [0.96, 2.8, -16.9, -11.8, -8.2], "r²SCAN+rVV10": [0.79, 2.83, -17.2, -12.1, -8.4], "optB88-vdW": [1.0, 2.84, -17.4, -12.2, -8.5], "RPBE": [1.24, 3.04, -19.5, -13.9, -10.0], "bonds_at_the_saddle": "C–O 1.86 Å", "log10_prefactor": 12.8}]}, "the_precursor_alone": {"about": "One dose and purge of the precursor on the clean face at 400 °C, in rev-vdW-DF2's simulation.", "gases_given_off_less_taken_up_per_nm2": {"CO(g)": 180, "H2(g)": 93, "C2H2(g)": 57, "Rh(acac)(CO)2(g)": -51, "CH2CO(g)": 30}, "left_on_each_nm2": {"C2*": 4.8, "C*": 1.1, "CHC*": 0.07}, "one_of_its_routes": "Rh(acac)(CO)2(g) → Rh(s) + CH2CO(g) + C2H2(g) + 3 CO(g) + 3/2 H2(g)", "steps": [{"step": "Rh(acac)(CO)2(g) → Rh(acac)(CO)2*", "values": "as above"}, {"step": "Rh(acac)(CO)2* → Rh(CH3C(O)CHC(CH2)O)(CO)2* + H*", "values": "as above"}, {"step": "Rh(CH3C(O)CHC(CH2)O)(CO)2* → Rh(CO)2* + CH3C(O)CHC(CH2)O*", "values": "as above"}, {"step": "CH3C(O)CHC(CH2)O* → CH2C(O)CHC(CH2)O* + H*", "values": "as above"}, {"step": "CH2C(O)CHC(CH2)O* → CH2C(O)CHC(CH)O* + H*", "values": "as above"}, {"step": "CH2C(O)CHC(CH)O* → CH2C(O)CHCO* + CH*", "values": "as above"}, {"step": "CH2C(O)CHCO* → CH2C(CH)O* + CO*", "values": "as above"}, {"step": "CH2C(CH)O* → CH2C(C)O* + H*", "values": "as above"}, {"step": "Rh(CO)2* → Rh(CO)* + CO*", "values": "as above"}, {"step": "CH2C(C)O* → CH2CO* + C*", "values": "as above"}, {"step": "CH2CO* → CH2CO(g)", "rev-vdW-DF2": [1.78, 1.78, -0.5, 2.7, 4.9], "r²SCAN+rVV10": [2.08, 2.08, -3.7, 0.0, 2.6], "optB88-vdW": [1.71, 1.71, 0.2, 3.3, 5.4], "RPBE": [0.81, 0.81, 9.8, 11.2, 12.1], "log10_prefactor": 18.3}, {"step": "Rh(CO)* → Rh* + CO*", "values": "as above"}, {"step": "CO* → CO(g)", "times": "3", "values": "as above"}, {"step": "C* + H* → CH*", "rev-vdW-DF2": [-0.28, 0.74, 5.5, 6.9, 7.8], "r²SCAN+rVV10": [-0.17, 0.82, 4.7, 6.2, 7.3], "optB88-vdW": [-0.35, 0.74, 5.5, 6.9, 7.9], "RPBE": [-0.37, 0.73, 5.6, 7.0, 8.0], "bonds_at_the_saddle": "C–H 1.61 Å", "log10_prefactor": 13.4}, {"step": "2 CH* → C2H2*", "rev-vdW-DF2": [0.46, 1.14, 0.6, 2.8, 4.3], "r²SCAN+rVV10": [0.57, 1.21, -0.1, 2.1, 3.7], "optB88-vdW": [0.4, 1.13, 0.7, 2.9, 4.4], "RPBE": [0.4, 1.13, 0.8, 2.9, 4.4], "bonds_at_the_saddle": "C–C 2.31 Å", "log10_prefactor": 12.8}, {"step": "C2H2* → C2H2(g)", "rev-vdW-DF2": [2.86, 2.86, -13.0, -7.8, -4.2], "r²SCAN+rVV10": [3.15, 3.15, -16.1, -10.4, -6.4], "optB88-vdW": [2.71, 2.71, -11.5, -6.6, -3.1], "RPBE": [2.1, 2.1, -5.0, -1.2, 1.5], "log10_prefactor": 17.3}, {"step": "2 H* → H2*", "times": "3/2", "values": "as above"}, {"step": "H2* → H2(g)", "times": "3/2", "values": "as above"}, {"step": "Rh* → Rh(s)", "values": "as above"}]}, "by_thermodynamics": {"about": "Each reactant's most favourable overall reaction by itself or with the film, whatever its rate, among the calculated solids and this network's gases, by rev-vdW-DF2's free energy at 300 °C.", "Rh(acac)(CO)2": {"reaction": "Rh(acac)(CO)2(g) → Rh(s) + 13/4 C(s) + 2 CO2(g) + 7/4 CH4(g)", "electronic energy, and free energy at 200, 300 and 400 °C with each gas at 1 bar, in eV": {"rev-vdW-DF2": [-2.56, -4.16, -4.47, -4.76], "r²SCAN+rVV10": [-2.56, -4.16, -4.46, -4.75], "optB88-vdW": [-2.48, -4.07, -4.38, -4.67], "RPBE": [-2.2, -3.8, -4.1, -4.4]}, "agreement": "The functionals agree on the sign at 300 °C, where they differ by up to 0.37 eV, or 9% of its mean size."}, "O3": {"reaction": "3/2 Rh(s) + O3(g) → 3/2 RhO2(s)", "electronic energy, and free energy at 200, 300 and 400 °C with each gas at 1 bar, in eV": {"rev-vdW-DF2": [-5.55, -4.43, -4.21, -3.99], "r²SCAN+rVV10": [-6.35, -5.22, -5.01, -4.79], "optB88-vdW": [-5.94, -4.82, -4.6, -4.38], "RPBE": [-4.22, -3.1, -2.88, -2.67]}, "agreement": "The functionals agree on the sign at 300 °C, where they differ by up to 2.13 eV, or 51% of its mean size."}, "H2": "none"}, "decomposition_in_the_gas": {"method": "Single points in Gaussian bases in our DFT code, on PBE0-D3(BJ) structures, for the single steps that a search with the learned potential OrbMol-v2 found likeliest. Saddles have transition-state theory's rates, and bonds that break without one a ceiling, from rejoining at every collision. The rates are for 10 Pa of the vapour in 100 Pa of N2, and are forward ones alone, so less is lost where the products rejoin. Surfaces, chains and routes of several steps aren't counted, and can be far faster. Against 5 measured rates of silanes' and aluminium alkyls' eliminations at high pressure, the rates were off by a mean factor of 18.1 in ωB97M-V, 19.8 in PBE0-D3(BJ) and 86.0 in r²SCAN-D4. As free-energy barriers, in ωB97M-V, 8 differences between them of over 0.2 eV (0.68 on average) were 29% off, and 100% had the right sign. So ωB97M-V missed our pass mark (tenfold, with differences under 50% off and 85% right in sign). No transition metal's rate was checked, nor the slowing at low pressure. These rates aren't in the simulation.", "Rh(acac)(CO)2": {"no_result": "It isn't given here."}, "O3": {"fastest_at_400_°C": "O3 → O2 + O", "log10 of a ceiling on the calculated channels' forward rate per second at 200, 300 and 400 °C": {"ωB97M-V": [0.5, 1.8, 2.7], "PBE0-D3(BJ)": [0.5, 1.8, 2.7], "r²SCAN-D4": [-1.4, 0.2, 1.4], "ωB97M(2)": [0.3, 1.6, 2.5], "CCSD(T)": [-1.6, 0.1, 1.3]}}, "H2": {"fastest_at_400_°C": "H2 → 2 H", "log10 of a ceiling on the calculated channels' forward rate per second at 200, 300 and 400 °C": {"ωB97M-V": [-39.8, -31.6, -25.8], "PBE0-D3(BJ)": [-38.0, -30.1, -24.5], "r²SCAN-D4": [-39.4, -31.3, -25.6], "ωB97M(2)": [-39.8, -31.6, -25.8], "CCSD(T)": [-40.2, -31.9, -26.1]}}}}, "simulated_growth": {"about": "Simulated every 25 °C. Growth is the metal's atoms a nm² in the last cycle, and counts from 0.15. It's unlimited, as in chemical vapour deposition, if it's over 30 or if a dose of the precursor by itself still deposits over a quarter as much after 200 to 1,900 s of it, on the shared steps, which lack any traps or routes that this cycle's add. That deposit may then still be changing, by tenfold or more. What one reactant deposits otherwise is named at about that share, and etching is a net loss of the metal. Such rates assume an endless supply of gas. Self-limited growth needn't be saturated, since the cycle may clear the residues that stop a reactant by itself. A window is where growth is self-limited, the metal's share of the deposit is within 9 at.% of the film's, the precursor doesn't go on depositing with its residues, and no foreign solid is named. One is named only if it's favoured at the end of every dose (in unlimited growth, of the precursor's), among the elements and the incomplete set of compounds, nearly all binary, that were calculated. The face also has to hold over one atom a nm² of each of its foreign elements, even if only in whole ligands, so a solid may be favoured within a window too. Of several, the one that gains most for each of its atoms is named, though another may be more stable. All four functionals put every checked deposition from a halide, a carbonyl or RuO4 too far uphill, by about half of its enthalpy's mean size, so a lack of growth, or etching, may be false even where they agree.", "doubt": "The precursor's carbon has no sink in the model's main runs, so any that stays shuts the face, and limits the growth by assumption. A lack of deposition by the precursor alone, or a window's upper end, is therefore no sign that it's stable. In the other limit, if its carbon can also become graphite with no barrier, which may be too easy, the precursor alone first goes on depositing at 150 °C in rev-vdW-DF2. Only bare C atoms and chains become graphite, so any other fragments can jam the face, and delay that by over 100 K.", "rev-vdW-DF2": {"°C": [100, 150, 200, 250, 300, 350, 400], "Rh in a cycle": [1.7, 2.4, 4.4, 4.4, 5.9, 16, 51], "Rh from the precursor alone, with no sink for its carbon": [0.0079, 0, 0.009, 0.26, 1.7, 11, 47], "Rh from the precursor alone, if its residues can form solids, and its carbon graphite, with no barrier": [0.013, 1.1, 26, 460, 4900, 30000, 100000], "C left in broken ligands by its first dose": [5.2, 6.8, 14, 12, 11, 11, 11]}, "r²SCAN+rVV10": {"outcomes": {"50 °C": "no growth of Rh, with solid Rh2O3 favoured", "75 to 325 °C": "self-limited growth", "350 to 650 °C": "unlimited growth, with solid C favoured"}, "°C": [100, 150, 200, 250, 300, 350, 400], "Rh in a cycle": [1.2, 2.0, 3.1, 4.8, 4.8, 7.0, 19], "Rh from the precursor alone, with no sink for its carbon": [0, 0.029, 0, 0.042, 0.4, 2.4, 14], "Rh from the precursor alone, if its residues can form solids, and its carbon graphite, with no barrier": [0.0082, 0.077, 3.3, 69, 860, 7000, 40000], "C left in broken ligands by its first dose": [8.6, 6.2, 9.4, 14, 12, 12, 12], "at_50_°C_where_the_cycles_give_no_growth": {"left_on_each_nm2": {"H*": 16, "O*": 13, "RhO(acac)*": 2.0, "CH3C(O)O*": 0.094}, "most_limiting_step": "None was found within a few cycles, but making CH2C(O)O* → CHC(O)O* + H* ten times faster both ways helps later. Over the last 20 of 200 more cycles the mean growth is 3.8e-06 with that haste, and 2.1e-06 without. No other step was followed so long."}}, "optB88-vdW": {"outcomes": {"50 °C": "no growth of Rh, with solid C favoured", "75 to 225 °C": "self-limited growth", "250 to 650 °C": "unlimited growth, with solid C favoured"}, "°C": [100, 150, 200, 250, 300, 350, 400], "Rh in a cycle": [1.9, 3.4, 5.2, 6.7, 26, 150, 510], "Rh from the precursor alone, with no sink for its carbon": [0.021, 0, 0.16, 2.5, 22, 140, 510], "Rh from the precursor alone, if its residues can form solids, and its carbon graphite, with no barrier": [0.02, 2.9, 15, 160, 2500, 26000, 120000], "C left in broken ligands by its first dose": [9.2, 9.7, 15, 12, 11, 10, 10], "at_50_°C_where_the_cycles_give_no_growth": {"left_on_each_nm2": {"O*": 8.0, "CH3C(O)O*": 1.7, "RhO(acac)*": 1.5, "H*": 0.26}, "most_limiting_step": "The face is still slowly filling with C and O, of which the doses remove less than they bring."}}, "RPBE": {"outcomes": {"50 to 550 °C": "self-limited growth", "575 to 650 °C": "etching"}, "°C": [100, 150, 200, 250, 300, 350, 400], "Rh in a cycle": [0.62, 0.63, 0.97, 1.2, 1.2, 1.1, 1.0], "Rh from the precursor alone, with no sink for its carbon": [0.0064, 0, 0, 0, 0, 0, 0], "Rh from the precursor alone, if its residues can form solids, and its carbon graphite, with no barrier": [0.021, 0.55, 3.9, 23, 150, 210, 120], "C left in broken ligands by its first dose": [1.8, 1.8, 2.5, 3.0, 2.8, 2.6, 2.5]}, "rev-vdW-DF2, if every adsorbate crowds every other": {"50 to 250 °C": "no growth of Rh, with solid RhO2 favoured", "275 °C": "self-limited growth", "300 to 650 °C": "unlimited growth, with solid C favoured"}}, "one_simulated_cycle": {"about": "Cycle 3 of rev-vdW-DF2's simulation at 175 °C, on each nm². Only the largest amounts are given.", "doses": [{"dose": "Rh(acac)(CO)2", "gases_given_off_less_taken_up": {"CO(g)": 12, "H2(g)": 7.8, "Rh(acac)(CO)2(g)": -3.7, "CH2CO(g)": 0.1}, "left_after_its_purge": {"CCO*": 2.8, "CH*": 2.7, "CH3C*": 2.4, "CHC*": 0.37, "CO*": 0.3}}, {"dose": "O3", "gases_given_off_less_taken_up": {"O2(g)": 27000000, "O3(g)": -18000000, "CO2(g)": 14, "H2O(g)": 4.6, "H2(g)": 0.55}, "left_after_its_purge": {"O*": 16}}, {"dose": "H2", "gases_given_off_less_taken_up": {"H2(g)": -16, "H2O(g)": 16}, "left_after_its_purge": {}}]}, "simulated_window_up_to_400_°C": {"rev-vdW-DF2": "50 to 275 °C", "r²SCAN+rVV10": "75 to 325 °C", "optB88-vdW": "75 to 225 °C", "RPBE": "50 to 400 °C", "agreement": "All have one, and share 75 to 225 °C.", "rev-vdW-DF2, if every adsorbate crowds every other": "275 °C", "rev-vdW-DF2, if the steps whose tops weren't found have no barrier": "50 to 275 °C", "what the precursor's own deposition leaves of each window if its carbon can also become graphite with no barrier": {"rev-vdW-DF2": "50 to 125 °C", "r²SCAN+rVV10": "75 to 150 °C", "optB88-vdW": "75 to 125 °C", "RPBE": "50 to 125 °C"}, "caveat": "Within rev-vdW-DF2's window, a long dose of the precursor by itself favours solid C. It might go on decomposing on that solid, which the model can't show, so a real window may end far lower.", "solids_within_a_cycle": "At 175 °C rev-vdW-DF2 favours solid C after Rh(acac)(CO)2, by 0.97 eV an atom; and RhO2 after O3, by 1.34 eV an atom. The model keeps such atoms on top, for another dose to remove, so a real film may be less pure, or that solid."}}